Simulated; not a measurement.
{"formula": "RbNaOsCl6", "space_group": "C2", "property": "relaxed structure and formation energy", "method": {"name": "r²SCAN+rVV10", "program": "our DFT code"}, "notes": ["A learned potential took the relaxation's first steps, and DFT finished it. No distortion of lower symmetry was looked for, except any that an order of spins or orbitals brings, so the crystal may be unstable against one.", "The values with spin–orbit coupling rest on a further run, with no atom moved and the spins started along c. All the others leave it out. In our tests on six compounds, our DFT code and VASP differed by 0.01 eV per atom on average in the coupling's effect on the formation energy.", "The hull is built from a list of measured and predicted phases of these elements, in the same method. Most of those were relaxed by a learned potential and then loosely by DFT, which in a few left the potential's cell as it was.", "In our tests the cohesive energies of 22 transition metals missed by 0.4 eV per atom on average, and a compound carries its elements' errors in proportion.", "A label such as Cl1 counts that element's sites, in the structure's order.", "The formation energy is relative to bcc Rb, bcc Na, hcp Os and Cl₂ molecules.", "Our list of phases has no other structure of this formula, so none was compared.", "Its gap is called direct or indirect in the zone of the magnetic cell, which is twice as large as the crystal's primitive cell and folds its bands.", "Without a U, the gap in r²SCAN+rVV10 of a compound with moments on an open d shell can be several times too narrow.", "The magnetic orders were compared without spin–orbit coupling, which is strong on Os, and can change which is lowest.", "r²SCAN+rVV10 can choose the wrong magnetic order, or give one to a crystal that really has none."], "caution": "Some of these results are doubtful; see the notes after them.", "structure": {"cell": {"a": 6.918, "b": 11.239, "c": 6.883, "beta": 91.54}, "sites": [["Rb", "2a", 0, 0, 0], ["Na", "2b", 0, 0.6831, 0.5], ["Os", "2b", 0, 0.3348, 0.5], ["Cl", "4c", 0.146, 0.484, 0.6888], ["Cl", "4c", 0.1576, 0.1915, 0.692], ["Cl", "4c", 0.2401, 0.8289, 0.7137]], "relaxed_in": "r²SCAN+rVV10", "before_relaxation": {"source": "a calculated one from the Alexandria database", "space_group": "P312", "cell": {"a": 6.903, "c": 7.028}, "sites": [["Rb", "1a", 0, 0, 0], ["Na", "1d", "1/3", "2/3", 0.5], ["Os", "1f", "2/3", "1/3", 0.5], ["Cl", "6l", 0.3935, 0.0508, 0.6942]]}}, "values": {"formation_energy_eV_per_atom": -1.355, "energy_above_hull_meV_per_atom": 75, "cohesive_energy_eV_per_atom": 3.4, "band_gap_eV": 0.49, "gap_is_direct": true, "least_direct_gap_eV": 0.49, "density_g_per_cm3": 3.17, "volume_Å3_per_atom": 29.72, "magnetic_order": "antiferromagnetic", "kind_of_order_is_decided_in_this_method": true, "net_moment_μB_per_formula_unit": 0.0, "formation_energy_with_spin_orbit_eV_per_atom": -1.366, "band_gap_with_spin_orbit_eV": 0.5, "dimensions_of_bonding": 3, "is_polar": true, "nearest_neighbours_Å": {"Os–Cl": 2.33, "Na–Cl": 2.73, "Rb–Cl": 3.21}, "neighbours": {"Rb": "6 Cl (2 at 3.21, 2 at 3.23 and 2 at 3.24 Å) [RbCl₆ octahedron, angles 79 to 107°]", "Na": "6 Cl (2 at 2.73, 2 at 2.74 and 2 at 2.77 Å) [NaCl₆ octahedron, angles 72 to 106°]", "Os": "6 Cl (4 at 2.33 and 2 at 2.35 Å) [OsCl₆ octahedron]", "Cl1": "1 Os at 2.33 Å, 1 Na at 2.77 Å and 1 Rb at 3.21 Å", "Cl2": "1 Os at 2.33 Å, 1 Na at 2.74 Å and 1 Rb at 3.23 Å", "Cl3": "1 Os at 2.35 Å, 1 Na at 2.73 Å and 1 Rb at 3.24 Å"}, "shortest_distances_of_other_pairs_Å": {"Na–Os": 3.86}, "lowest_mixture_of_other_formulas": [{"formula": "Na2OsCl6", "space_group": "P2_1/c", "share_of_atoms": 0.5, "formation_energy_eV_per_atom": -1.344, "structure_is_from": "Alexandria"}, {"formula": "Rb2OsCl6", "space_group": "I4/mmm", "share_of_atoms": 0.5, "formation_energy_eV_per_atom": -1.515, "structure_is_by_analogy": true}], "energy_above_that_mixture_meV_per_atom": 75}, "notes_on_the_results": {"notes": ["The crystal's relaxation began in space group P312 with 9 atoms in the primitive cell, and didn't keep that symmetry.", "Through its 6 Cl, Na shares edges with 3 Os. Through its 6 Cl, Os shares edges with 3 Na. That count leaves out Rb.", "By the formula's charges, its Os has four 5d electrons, and in an octahedron spin–orbit coupling usually leaves such an ion with no moment (J = 0). So the real crystal may well have no moments on Os, and no order of them. In our tests K₂OsBr₆ and Ba₂YIrO₆ kept their moments even with the coupling, though both are really non-magnetic (Warzanowski et al., doi:10.1103/PhysRevB.108.125120, 2023; and Hammerath et al., arXiv:1707.06027, 2017)."], "on_the_method": {"known_error": "On compounds with a large volume per atom in our tests, it missed measured formation enthalpies by 0.06 eV per atom and volumes by 1.7% on average. Its competing phases and elements may have used any of our builds. Put on one zero, their energies agreed within 0.13 meV per atom in nine of ten, but about one magnetic run in fifty ended in another state."}}, "run_times": {"relaxation_and_ground_state": ["The learned potential PET-MAD, first guess at the structure, which DFT may not use (9 atoms): 12 s on 4 vCPUs (Intel Xeon).", "Our DFT code, r²SCAN+rVV10 single point, 4 runs (9 atoms, spin-polarised): from 42 s (5×5×5 k-mesh, light settings) to 77 s (4×4×4 k-mesh) on 4 vCPUs (Intel Xeon), summing to 3.4 min.", "Our DFT code, r²SCAN+rVV10 single point, 4 runs (spin-polarised): from 14 s (9 atoms, 180 k-points, light settings) to 51 s (9 atoms, 448 k-points) on 16 vCPUs (Intel Xeon), summing to 1.8 min.", "Our DFT code, r²SCAN+rVV10 relaxation (9 atoms, 150 k-points, spin-polarised, 4 steps): 79 s on 16 vCPUs (Intel Xeon).", "Our DFT code, r²SCAN+rVV10 single point (9 atoms, 5×5×5 k-mesh, light settings): 13 s on 4 vCPUs (Intel Xeon).", "Our DFT code, r²SCAN+rVV10 single point, 7 runs (spin-polarised): from 14 s (9 atoms, 81 k-points, light settings) to 78 s (18 atoms, 96 k-points, light settings) on 16 vCPUs, summing to 4.1 min.", "Our DFT code, r²SCAN+rVV10 relaxation, 3 runs (spin-polarised): from 20 s (9 atoms, 72 k-points, 8 steps) to 59 s (18 atoms, 36 k-points, 12 steps) on 16 vCPUs, summing to 1.7 min.", "Our DFT code, r²SCAN+rVV10 single point with band energies, 3 runs (18 atoms, spin-polarised): from 56 s (90 k-points, bands at 31 k-points) to 83 s (90 k-points, bands at 79 k-points) on 16 vCPUs (Intel Xeon), summing to 3.3 min.", "Our DFT code, r²SCAN+rVV10+SOC single point with band energies (18 atoms, 24 k-points, bands at 10 k-points): 90 s on 16 vCPUs (Intel Xeon).", "Together these used 3.9 vCPU-hours."]}}